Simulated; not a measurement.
{"title": "A matched pair for the selective deposition of Si: SiH₃Cl, with no inhibitor, on bare Si and on Si₃N₄", "precursor": "SiH₃Cl [chlorosilane]", "series": ["Selective deposition: each precursor, with no inhibitor, on two surfaces. The first is bare Si(100), with buckled dimers (p(2×2)), and the second is amorphous Si₃N₄ with 4.3 NH₂ and 4.3 NH per nm²", "Selective deposition: SiH₃Cl [chlorosilane], with no inhibitor, on two surfaces. The first is bare Si(100), with buckled dimers (p(2×2)), and the second is each member in turn"], "method": "Plane-wave PAW DFT, on periodic slabs. Learned potentials quenched any glass and proposed the poses and paths, and r²SCAN+rVV10 refined the lowest, so it gives the structures, bond lengths and charges. The other functionals' energies are single points on those structures, with hybrids only where the slab has a gap. A lower pose or path may exist, and only a few sorts of first reaction were searched.", "known_errors": "Such calculations failed our test of whether they predict a measured selectivity. A kinetic rule, which we fixed beforehand, turned their energies into a call of growth on one surface, on the other, or with no selectivity. It was right for 22 of 50 published cases (44%), where always saying “no selectivity” is right for 25. Of the 25 selective cases it got 6 and had 3 backwards, and it called 9 of the other 25 selective. Where all the functionals agreed it was right for 19 of 38. On 24 further cases it got 11, as does that same guess. This tests the slabs, the energies and that rule together, and says nothing of any one energy's accuracy. The simpler comparisons of rates that are given here weren't tested themselves, and neither they nor the methods' agreement should be read as a forecast of whether or where a film grows. Each surface is one small, ideal patch, which is taken to stay as it is. A rate is that of the most reactive site that was found, however scarce, so a face with few such sites can seem as reactive as one with many. Steps, grain boundaries, dirt, later reactions, the precursor's decomposition in the gas and the growth of nuclei are left out, so a ratio of first steps' rates isn't a film's selectivity. This method's transition states missed our check against measurements: r²SCAN+rVV10 put 18 of 19, mostly of small molecules on silicon and metals, lower against the gas than experiments do, and was off by 0.38 eV on average (76% of their mean size, or 3.7 decades in a rate at 250 °C), and rev-vdW-DF2 by 0.30 eV (59%). A second check judged r²SCAN+rVV10's mean errors by pass marks that we fixed beforehand. Its measurements are mostly of small molecules, and its desorptions mostly of weakly bound ones, near 200 K. The 55 free-energy barriers to desorption from metals were 22% off, mostly too high, which passes, but is no better than guessing one value for all (rev-vdW-DF2 was 30% off, mostly too low, and misses). Without Au and Ag r²SCAN+rVV10's error is 32%, which would miss. The 31 on bare oxides and graphite were 18% off, which passes (rev-vdW-DF2 was 29% off, and misses). The 20 prefactors of desorption were 1.5 decades off, mostly too high, which only just passes, but is no better than guessing one value for all. The 16 free-energy barriers to a first reaction on metals were 26% off, mostly too low, which misses (rev-vdW-DF2 was 26% off, mostly too low, and misses). The 14 free-energy barriers to a layer's decomposition on metals were 51% off, mostly too high, which misses, and is no better than guessing one value for all (rev-vdW-DF2 was 50% off, and misses). The worst was four times too high, in a perfect layer that left its fragments no free site, and 3 more layers gave no value. The 10 chances that a precursor reacts at a collision were 4.2 decades off, too high in 8, which misses, and is no better than guessing one value for all (rev-vdW-DF2 was 4.0 decades off, too high in 8, and misses). About half of those references are our estimates from the dose that saturates a face, whereas the calculation is for its best site. The 12 chances that H₂ or CH₄ reacts at a collision with a metal were 1.6 decades off, too high in 12, which passes (rev-vdW-DF2 was 1.0 decades off, too high in 10, and passes). The 43 full layers' densities were 27% off, which misses. On metals the outcome was right for 42 of 43 molecules that react on heating, and 18 of 27 that leave whole, which misses. Another 5 of its slowest cases hadn't ended. No rate was checked for a precursor of Mo, Ru or Hf, on a native oxide, or for any precursor on a layer. The Si₃N₄ slab isn't in its lowest form. The values here count from the slab as it was prepared, unless they say otherwise.", "definitions": "Energies are electronic ones, in eV, with no zero-point term. A binding energy, a top and a reaction energy count from the surface and the molecule apart, and are negative where they lie lower. A reaction's top is its highest saddle, or what stands in for one, and its products may lie higher still. Its barrier is that top above the whole molecule's bound state, as it's given. No barrier was searched between that state and the gas or a path's start, so the desorption barrier is taken as the binding's size. A reaction's values are those of the site where its path was followed, and its product may lie lower at another. A table of the fastest reaction's rates takes each method's own fastest at each temperature. A star marks what is bound to the surface, and ·H a molecule or ligand that has taken up a hydrogen.", "rates": {"about": "Rates are by transition-state theory, from each named method's energies on r²SCAN+rVV10's structures, with a value for each temperature. The spread is the range of the methods' logarithms. rev-vdW-DF2 and optB88-vdW are close kin, so their agreement shows little. Gases are ideal, with their translation, rigid rotation, symmetry number and spin. Calculated vibrations are r²SCAN+rVV10's harmonic ones, of the whole molecule and of the surface's light atoms that it engages. A small imaginary one counts as real, and any under 50 cm⁻¹ is raised to that. Estimated vibrations come from a rule of ours, which turns a gas's rigid motions into soft vibrations and is fitted to calculated ones, so their prefactors are only typical ones. On 919 calculated states, most of them outside that fit, it misses the free energy's thermal part by 12% on average (about 13-fold in a rate at 280 °C), and by far more with bulky ligands, so it's shifted to match a like calculated state where there is one. Every site is taken to cover 0.2 nm², to match the calculated one, to ignore its neighbours and to trap each molecule that strikes it while it's empty. Desorption follows from that by detailed balance. “At once” marks a constant over kT/h, about 10¹³ s⁻¹, where this theory fails and no spread is given. A reaction's rate is how fast an unreacted site is converted for good, if that were its only reaction. A product can fall back until its by-product leaves, or until a further step uses it up, which is assumed to take a second. Only the time that a site spends unreacted is counted, so a rate can exceed that step's. The rate includes the wait for a molecule, so it can't exceed the collisions, and methods that all reach that limit may still differ on the barrier. Tunnelling, other conformers and a weakly bound molecule's free gliding are left out, so the spread isn't the whole error. These are single steps on an ideal face, and not rates of growth.", "celsius": [400, 500, 600], "pressures_Pa": {"precursor": 10}}, "surfaces": {"bare Si": {"is": "bare Si(100), with buckled dimers (p(2×2))", "note": "The p(2×2) buckling stands in for the real face's closely related c(4×2).", "slab's_band_edges_from_the_vacuum_eV": {"r²SCAN+rVV10": {"highest_filled": -5.35, "lowest_empty": -4.9}, "HSE06-D3(BJ)": {"highest_filled": -5.51, "lowest_empty": -4.7}}}, "Si₃N₄": {"is": "amorphous Si₃N₄ with 4.3 NH₂ and 4.3 NH per nm²", "note": "This is one patch of 1.2 nm² of one glass, whose sites differ from each other and from other patches'. Its top has tetrahedra that share an edge, which may be unusually reactive.", "slab's_band_edges_from_the_vacuum_eV": {"r²SCAN+rVV10": {"highest_filled": -4.53, "lowest_empty": -0.76}, "HSE06-D3(BJ)": {"highest_filled": -5.15, "lowest_empty": -0.75}}}}, "precursor_on_the_clean_surfaces": {"bare Si": {"cell": "1.18 nm², 72 atoms before the gas, 2×2 k-points and 510 eV", "doubts": ["Scissions were searched for within a row of dimers. One across the trough between two rows is given only if a pose fell that way, and its top might be lower, as one molecule's was by 0.25 eV."], "whole_molecule": {"held_by": "1 bond between its Cl and the face's Si", "shortest_distances_Å": {"its Cl to the face's Si": 2.62}, "binding_energy_eV": {"r²SCAN+rVV10": -0.48, "rev-vdW-DF2": -0.47, "optB88-vdW": -0.54, "HSE06-D3(BJ)": -0.62, "spread": "0.15 eV (31%)"}, "vibrations": "calculated", "desorption": {"log10_prefactor_per_second_at_500_C": 14.8, "log10_rate_constant_per_second": {"r²SCAN+rVV10": [12.5, 12.8, 13.0], "rev-vdW-DF2": [12.5, 12.8, 13.1], "optB88-vdW": [12.0, 12.4, 12.6], "HSE06-D3(BJ)": [11.4, 11.9, 12.2], "spread": [1.1, 0.9, 0.9]}}}, "fastest_reaction_by_r²SCAN+rVV10_at_500_C": {"equation": "SiH₃Cl → SiH₃* + Cl* (one of its paths)", "sort": "scission of its Si–Cl bond", "lengths_at_its_top_Å": {"Si–Cl, parting": 2.23, "Si–Si, forming": 2.92, "Cl–Si, forming": 2.32}, "barrier_eV": {"r²SCAN+rVV10": 0.16, "rev-vdW-DF2": 0.21, "optB88-vdW": 0.24, "HSE06-D3(BJ)": 0.17, "spread": "0.08 eV (50%)"}, "top_eV": {"r²SCAN+rVV10": -0.32, "rev-vdW-DF2": -0.27, "optB88-vdW": -0.3, "HSE06-D3(BJ)": -0.45, "spread": "0.18 eV (56%)"}, "reaction_energy_eV": {"r²SCAN+rVV10": -2.34, "rev-vdW-DF2": -2.15, "optB88-vdW": -2.24, "HSE06-D3(BJ)": -2.44, "spread": "0.29 eV (12%)"}, "vibrations": "calculated and estimated", "log10_prefactor_per_second_at_500_C": 11.8}, "log10_rate_of_the_fastest_reaction_per_site_per_second": {"r²SCAN+rVV10": [2.6, 2.3, 1.8], "rev-vdW-DF2": [2.2, 1.9, 0.8], "optB88-vdW": [2.5, 2.2, 1.3], "HSE06-D3(BJ)": [3.5, 3.1, 2.4], "spread": [1.3, 1.2, 1.6]}, "other_reactions": [{"equation": "SiH₃Cl → SiH₃* + Cl* (one of its paths)", "r²SCAN+rVV10": {"top_eV": -0.32, "reaction_energy_eV": -2.34}}]}, "Si₃N₄": {"cell": "1.16 nm², 105 atoms before the gas, 1×1 k-points and 510 eV", "whole_molecule": {"held_by": "1 bond between its Si and the face's N and 1 hydrogen bond between its Cl and the face's H", "shortest_distances_Å": {"its Si to the face's N": 2.11, "its Cl to the face's H": 2.45}, "its_most_stretched_bond": "Si–Cl, by 9%", "bader_charge_of_the_bound_molecule_e": -0.05, "binding_energy_eV": {"r²SCAN+rVV10": -0.86, "rev-vdW-DF2": -0.8, "optB88-vdW": -0.89, "HSE06-D3(BJ)": -1.04, "ωB97M-V": -0.89, "spread": "0.24 eV (28%)"}, "vibrations": "calculated", "desorption": {"log10_prefactor_per_second_at_500_C": 16.7, "log10_rate_constant_per_second": {"r²SCAN+rVV10": [11.6, 12.3, 12.8], "rev-vdW-DF2": [12.0, 12.6, 13.1], "optB88-vdW": [11.3, 12.0, 12.6], "HSE06-D3(BJ)": [10.2, 11.1, 11.7], "ωB97M-V": [11.3, 12.0, 12.6], "spread": [1.8, 1.5, 1.4]}}}, "fastest_reaction_by_r²SCAN+rVV10_at_500_C": {"equation": "N–H* + SiH₃Cl → N–SiH₃* + HCl", "sort": "exchange of its Cl with the face's N–H", "lengths_at_its_top_Å": {"N–H, parting": 1.02, "Si–Cl, parting": 2.28, "Si–N, forming": 1.98}, "barrier_eV": {"r²SCAN+rVV10": 0.68, "rev-vdW-DF2": 0.66, "optB88-vdW": 0.67, "HSE06-D3(BJ)": 0.69, "ωB97M-V": 0.7, "spread": "0.04 eV (6%)"}, "top_eV": {"r²SCAN+rVV10": -0.18, "rev-vdW-DF2": -0.15, "optB88-vdW": -0.22, "HSE06-D3(BJ)": -0.35, "ωB97M-V": -0.19, "spread": "0.20 eV (111%)"}, "reaction_energy_with_the_by_product_in_the_gas_eV": {"r²SCAN+rVV10": 0.21, "rev-vdW-DF2": 0.18, "optB88-vdW": 0.12, "HSE06-D3(BJ)": 0.09, "ωB97M-V": 0.13, "spread": "0.12 eV (57%)"}, "desorption_barrier_of_the_by_product_eV": {"r²SCAN+rVV10": 1.12, "rev-vdW-DF2": 1.05, "optB88-vdW": 1.07, "HSE06-D3(BJ)": 1.15, "ωB97M-V": 0.95, "spread": "0.20 eV (18%)"}, "vibrations": "calculated", "log10_prefactor_per_second_at_500_C": 12.9, "notes_on_the_results": {"doubts": ["At its path's end the HCl has given its proton to another atom, so its desorption energy includes its forming again."]}}, "log10_rate_of_the_fastest_reaction_per_site_per_second": {"r²SCAN+rVV10": [0.7, 0.7, 0.7], "rev-vdW-DF2": [0.5, 0.5, 0.5], "optB88-vdW": [1.0, 1.0, 0.9], "HSE06-D3(BJ)": [2.0, 1.8, 1.6], "ωB97M-V": [0.8, 0.8, 0.7], "spread": [1.5, 1.3, 1.1]}, "other_reactions": [{"equation": "N–H* + SiH₃Cl → N–SiH₂Cl* + H₂", "r²SCAN+rVV10": {"top_eV": 0.69, "reaction_energy_with_the_by_product_in_the_gas_eV": -1.07}}]}}, "comparison": {"about": "These are calculated steps on ideal slabs, and no forecast of whether or where a film grows, even where the methods agree. A rule that we built on such steps called 22 of 50 published cases of selective deposition rightly (44%), where always saying “no selectivity” gets 25. What follows comes from the same states as the rates above. The precursor's uptake is how often an empty site gains it for at least a second. Where the bound molecule stays that long, every collision is assumed to count, less any that a calculated saddle before that state turns back. Otherwise it's the collisions times the chance of its likeliest reaction that leaves its central atom there. It has a range where a product can fall back or carry that atom off, or where the whole molecule, if it ignored its neighbours, would fill most sites but leaves within a second, as the further step that uses that state up takes a second or no time. Where r²SCAN+rVV10 has a by-product leave within that second, its calculated exit is the further step, and gives no range.", "log10_of_the_precursor's_uptake_on_bare Si_over_that_on_Si₃N₄": {"r²SCAN+rVV10": [1.8, 1.6, 1.1], "rev-vdW-DF2": [1.7, 1.4, "0.3 to 1.4"], "optB88-vdW": [1.4, 1.2, 0.4], "HSE06-D3(BJ)": [1.5, 1.3, 0.7], "spread": [0.4, 0.4, 1.0]}, "at_500_C": "By r²SCAN+rVV10, on bare Si the precursor is taken up by reacting (SiH₃Cl → SiH₃* + Cl* (one of its paths)), at about 10^2 s⁻¹. On Si₃N₄ the precursor is taken up by reacting (N–H* + SiH₃Cl → N–SiH₃* + HCl), at about 10^1 s⁻¹. Its calculated uptake is at least tenfold faster on bare Si by all 4 methods. It's over 1 s⁻¹ on both by all 4 methods."}, "run_times": {"about": "Measured hours of all the calculations that this pair draws on, most of which other records share. A card is a GPU.", "programs": ["dft", "dft", "PET-MAD-S 1.6.0", "simple-dftd3 1.7"], "r²SCAN+rVV10": {"core_hours": 73.32}, "rev-vdW-DF2": {"core_hours": 6.41}, "optB88-vdW": {"core_hours": 6.14}, "HSE06-D3(BJ)": {"core_hours": 23.0}, "ωB97M-V": {"core_hours": 36.81, "card_hours": 0.01}, "searches, and other runs": {"core_hours": 77.42, "card_hours": 0.09}}}